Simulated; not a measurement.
{"formula": "Zn3WN4", "space_group": "Pmn2_1", "property": "phonon spectrum", "method": {"name": "harmonic phonons by finite displacements in r²SCAN", "program": "The DFT code for the forces and phonopy 4.13 for the interpolation, with our own scripts for the force constants and sums", "known_error": "In our tests of r²SCAN on insulators without moments, the highest optical frequency at Γ, without any longitudinal shift, was typically 1.3% from the measured one (91 crystals) and the entropy at 298 K 1.2% (62), with nine in ten within about 6 and 4%, but one soft polar mode was 30% too low."}, "notes": ["The force constants are from frozen waves at 8 distinct wavevectors, on a superlattice that is at least 10 Å across.", "The LO–TO splitting is from Born charges and ε∞ found by perturbation theory with r²SCAN.", "The optical frequencies at Γ are without the shift of the longitudinal modes.", "The sums over the modes are given whether or not the crystal survives to each temperature, and leave out anharmonicity and thermal expansion.", "An instability between the calculated wavevectors could be missed, as could a weak one to a uniform strain.", "The Debye temperature is that of a Debye spectrum with the same mean frequency, and can lie far from the usual one, which rests on the sound waves.", "The dispersion's lines are in the reciprocal axes of the conventional cell, and run from Γ up to the wave that doubles the primitive cell. A point with * is interpolated, which is least sure for the lowest branches, and can make a real mode imaginary. At ζ = 0 the longitudinal modes have their shift for that direction.", "Wavevectors q are in the reciprocal axes of the conventional cell.", "The values leave out spin–orbit coupling.", "The remaining notes are on the crystal's structure and ground state.", "The gap in r²SCAN is typically 20 to 30% too narrow, by our tests."], "values": {"has_imaginary_modes": false, "highest_frequency_cm-1": 894, "optical_frequencies_at_gamma_cm-1": [103, 109, 109, 127, 132, 135, 137, 142, 150, 167, 170, 171, 173, 176, 198, 203, 204, 217, 219, 225, 231, 408, 417, 436, 439, 444, 447, 450, 452, 485, 488, 503, 515, 523, 526, 529, 532, 694, 716, 729, 744, 756, 766, 886, 889], "highest_longitudinal_frequency_at_gamma_cm-1": 890, "frequencies_at_zone_boundary_cm-1": {"q = (0, 1/2, 0)": [66, 74, 88, 91, 104, 107, 130, 132, 132, 138, 139, 151, 152, 161, 173, 174, 176, 181, 213, 213, 215, 219, 226, 232, 403, 410, 430, 441, 441, 449, 460, 462, 473, 506, 510, 517, 522, 529, 535, 538, 700, 729, 734, 741, 758, 837, 886, 889], "q = (1/2, 0, 0)": [71, 71, 77, 77, 127, 127, 132, 132, 147, 147, 150, 150, 163, 163, 168, 168, 182, 182, 208, 208, 213, 213, 223, 223, 414, 414, 433, 433, 460, 460, 475, 475, 489, 489, 502, 502, 520, 520, 530, 530, 713, 713, 741, 741, 807, 807, 885, 885], "q = (0, 0, 1/2)": [79, 79, 79, 79, 121, 121, 123, 123, 128, 128, 133, 133, 156, 156, 164, 164, 176, 176, 223, 223, 226, 226, 237, 237, 404, 404, 412, 412, 443, 443, 473, 473, 487, 487, 491, 491, 539, 539, 543, 543, 722, 722, 741, 741, 801, 801, 893, 893], "q = (1/2, 1/2, 0)": [93, 93, 97, 97, 113, 113, 118, 118, 150, 150, 152, 152, 174, 174, 176, 176, 178, 178, 199, 199, 212, 212, 217, 217, 407, 407, 434, 434, 456, 456, 479, 479, 490, 490, 492, 492, 521, 521, 537, 537, 716, 716, 734, 734, 808, 808, 885, 885], "q = (1/2, 0, 1/2)": [100, 100, 107, 107, 115, 115, 122, 122, 125, 125, 138, 138, 168, 168, 171, 171, 179, 179, 205, 205, 220, 220, 232, 232, 403, 403, 424, 424, 440, 440, 472, 472, 485, 485, 506, 506, 530, 530, 546, 546, 721, 721, 748, 748, 800, 800, 891, 891], "q = (0, 1/2, 1/2)": [103, 103, 113, 113, 115, 115, 123, 123, 128, 128, 137, 137, 140, 140, 142, 142, 187, 187, 210, 210, 233, 233, 236, 236, 412, 412, 417, 417, 431, 431, 474, 474, 477, 477, 488, 488, 533, 533, 554, 554, 722, 722, 757, 757, 794, 794, 893, 893], "q = (1/2, 1/2, 1/2)": [113, 113, 120, 120, 125, 125, 127, 127, 131, 131, 132, 132, 144, 144, 150, 150, 201, 201, 208, 208, 210, 210, 236, 236, 408, 408, 426, 426, 436, 436, 471, 471, 485, 485, 509, 509, 514, 514, 531, 531, 756, 756, 763, 763, 772, 772, 890, 890]}, "dispersion_cm-1": {"(ζ, 0, 0)": {"ζ = 0": [0, 0, 0, 103, 109, 109, 127, 132, 135, 137, 142, 153, 167, 170, 172, 173, 176, 198, 203, 204, 217, 225, 231, 237, 408, 417, 436, 439, 447, 450, 452, 471, 486, 488, 503, 515, 523, 526, 529, 533, 716, 729, 744, 756, 766, 813, 886, 889], "ζ = 1/4*": [37, 38, 73, 103, 107, 118, 122, 127, 139, 149, 153, 154, 158, 163, 173, 177, 179, 188, 204, 206, 214, 221, 228, 230, 414, 416, 427, 441, 451, 456, 461, 476, 488, 489, 500, 510, 522, 523, 529, 531, 714, 725, 731, 752, 787, 814, 885, 887], "ζ = 1/2": [71, 71, 77, 77, 127, 127, 132, 132, 147, 147, 150, 150, 163, 163, 168, 168, 182, 182, 208, 208, 213, 213, 223, 223, 414, 414, 433, 433, 460, 460, 475, 475, 489, 489, 502, 502, 520, 520, 530, 530, 713, 713, 741, 741, 807, 807, 885, 885]}, "(0, ζ, 0)": {"ζ = 0": [0, 0, 0, 103, 109, 109, 127, 132, 135, 138, 142, 150, 169, 170, 171, 173, 176, 203, 204, 205, 219, 225, 228, 232, 408, 417, 436, 439, 444, 447, 452, 475, 485, 488, 503, 523, 526, 526, 532, 548, 694, 716, 729, 744, 762, 842, 886, 889], "ζ = 1/4*": [41, 42, 82, 99, 113, 116, 120, 128, 131, 134, 137, 143, 156, 160, 174, 175, 181, 207, 209, 209, 212, 225, 227, 228, 409, 417, 425, 432, 446, 454, 459, 469, 471, 501, 504, 522, 526, 527, 535, 539, 697, 724, 730, 742, 760, 839, 886, 890], "ζ = 1/2": [66, 74, 88, 91, 104, 107, 130, 132, 132, 138, 139, 151, 152, 161, 173, 174, 176, 181, 213, 213, 215, 219, 226, 232, 403, 410, 430, 441, 441, 449, 460, 462, 473, 506, 510, 517, 522, 529, 535, 538, 700, 729, 734, 741, 758, 837, 886, 889]}, "(0, 0, ζ)": {"ζ = 0": [0, 0, 0, 103, 109, 109, 127, 132, 135, 137, 142, 150, 167, 171, 171, 173, 180, 198, 204, 217, 217, 219, 230, 231, 408, 417, 436, 439, 444, 450, 452, 485, 488, 490, 505, 515, 523, 529, 529, 532, 694, 716, 744, 756, 766, 842, 886, 890], "ζ = 1/4*": [42, 44, 91, 99, 101, 114, 120, 124, 127, 138, 141, 149, 153, 157, 163, 165, 172, 207, 215, 216, 223, 225, 230, 236, 407, 410, 416, 431, 438, 451, 463, 481, 483, 492, 494, 509, 527, 530, 539, 540, 703, 724, 738, 754, 775, 828, 889, 892], "ζ = 1/2": [79, 79, 79, 79, 121, 121, 123, 123, 128, 128, 133, 133, 156, 156, 164, 164, 176, 176, 223, 223, 226, 226, 237, 237, 404, 404, 412, 412, 443, 443, 473, 473, 487, 487, 491, 491, 539, 539, 543, 543, 722, 722, 741, 741, 801, 801, 893, 893]}}, "density_of_states": {"bin_width_cm-1": 50, "percent_of_modes": [1, 5, 20, 12, 13, 0, 0, 0, 11, 11, 11, 0, 0, 0, 7, 4, 2, 4]}, "mean_frequency_cm-1": 367, "mean_frequency_by_element_cm-1": {"Zn": 174, "W": 198, "N": 554}, "debye_temperature_of_the_mean_frequency_K": 705, "widest_gap_cm-1": 165, "branch_groups": [{"branches": 24, "range_cm-1": [0, 238], "kinetic_energy_percent": {"Zn": 72, "W": 23}}, {"branches": 16, "range_cm-1": [403, 556], "kinetic_energy_percent": {"N": 94}}, {"branches": 6, "range_cm-1": [694, 842], "kinetic_energy_percent": {"N": 92}}, {"branches": 2, "range_cm-1": [885, 894], "kinetic_energy_percent": {"N": 100}}], "zero_point_energy_meV_per_atom": 68.3, "vibrational_free_energy_meV_per_atom": {"50 K": 68, "100 K": 66, "200 K": 56, "298 K": 39, "600 K": -51, "1000 K": -224}, "vibrational_entropy_J_per_K_mol_atoms": {"50 K": 1.4, "100 K": 5.6, "200 K": 13.8, "298 K": 20.6, "600 K": 35.4, "1000 K": 47.4}, "isochoric_heat_capacity_J_per_K_mol_atoms": {"50 K": 3.5, "100 K": 8.8, "200 K": 15.1, "298 K": 18.7, "600 K": 22.9, "1000 K": 24.1}, "isochoric_specific_heat_at_298_K_J_per_g_K": 0.344, "mean_on_site_force_constant_N_per_m": {"Zn": 141, "W": 772, "N": 282}, "rms_displacement_along_one_axis_at_298_K_Å": {"Zn": 0.078, "W": 0.056, "N": 0.073}, "rms_displacement_along_one_axis_at_0_K_Å": {"Zn": 0.042, "W": 0.026, "N": 0.052}, "rms_displacement_by_axis_at_298_K_Å": {"Zn": {"a": 0.078, "b": 0.078, "c": 0.079}, "W": {"a": 0.055, "b": 0.055, "c": 0.058}, "N": {"a": 0.073, "b": 0.073, "c": 0.074}}}, "structure": {"cell": {"a": 6.514, "b": 5.634, "c": 5.309}, "sites": [["Zn", "2a", 0, 0.1676, 0], ["Zn", "4b", 0.2487, 0.3324, 0.4993], ["W", "2a", 0, 0.83, 0.5], ["N", "2a", 0, 0.1433, 0.6163], ["N", "2a", 0, 0.8292, 0.1498], ["N", "4b", 0.2366, 0.6735, 0.6159]], "relaxed_in": "r²SCAN", "starting_structure": "a calculated one from the Materials Project"}, "ground_state": {"method": "r²SCAN", "program": "dft", "energy_above_hull_meV_per_atom": 0, "magnetic_order": "none"}, "notes_on_the_results": {"notes": ["The zone's boundary is listed only where a wave doubles the cell. The softest mode there has 46% of its kinetic energy on Zn, 42% on W and 12% on N, and moves the atoms mostly along a. Zn moves furthest."]}, "run_times": {"this_property": ["r²SCAN single point, 29 runs (16 atoms, 96 k-points): 20 to 39 s each on 4 vCPUs (AMD EPYC), summing to 14 min.", "r²SCAN single point, 90 runs (32 atoms, 48 k-points): 12 to 35 s each on 16 vCPUs, summing to 27 min.", "r²SCAN DFPT permittivity and Born charges with their ground state (16 atoms, 48 k-points, further k-points of its own for the field's response): 59 s on 4 vCPUs (Intel Xeon Platinum 8259CL).", "phonopy, phonon spectrum and thermal properties from given force constants (16 atoms): 4 s on 4 vCPUs (AMD EPYC).", "phonopy, phonon density of states from given force constants (16 atoms): 3 s on 4 vCPUs (Intel Xeon).", "phonopy, phonon dispersion from given force constants (16 atoms): 2 s on 4 vCPUs (Intel Xeon).", "Together these used 8.3 vCPU-hours."]}}